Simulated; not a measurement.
{"formula": "Ni2TeSe", "space_group": "Amm2", "property": "optical response and colour of a metal", "method": {"name": "r²SCAN", "program": "dft", "known_error": "In our tests on 21 metals, its reflectance near 633 nm missed the measured one by 4 percentage points in the median, but by 19 to 28 in copper, TiN and AuAl₂, and in an earlier test by 38 in VN."}, "notes": ["The spectrum is that of independent particles, without local fields or spin–orbit coupling. The free electrons' damping isn't calculated, but taken as 0.1 eV. The transitions between bands are smeared by 0.1 eV, and their lifetimes, which would smooth peaks and dips, are left out.", "A reflectance is a flat surface's at normal incidence, and the colour is that of its mirror reflection in daylight. They and ε are means over polarisations. The film is free-standing and has that mean ε, and the sunlight is AM1.5G. The sphere is far smaller than the wavelength, and a value for a range is a mean over photon energy.", "The lowest plasmon is taken as the first energy at which ε₁ rises through zero with an ε₂ under 2, or under 5 if that zero is sharp. The strongest peak of energy loss can lie far higher. Over 8 eV ε₁ often grazes zero, so the plasmon can be many eV wide, and another zero could have counted. Its energy hasn't been tested against measurement."], "values": {"unscreened_plasma_energy_of_free_electrons_eV": 4.02, "least_unscreened_plasma_energy_over_polarisations_eV": 2.63, "polarisation_of_plasmon_and_onset": "along b", "lowest_plasmon_eV": 18.99, "interband_onset_eV": null, "reflectance_percent": {"450 nm": 45, "550 nm": 57, "633 nm": 58, "650 nm": 59}, "permittivity_at_633_nm": {"ε1": -5.5, "ε2": 14}, "interband_ε2": {"0.5 eV": 90, "0.75 eV": 50, "1 eV": 36, "1.25 eV": 24, "1.5 eV": 17, "2 eV": 14, "3 eV": 7.0, "5 eV": 7.7}, "plasmonic_quality_−ε1/ε2_at_633_nm": 0.39, "colour_CIELAB": {"L*": 79, "a*": -2, "b*": 11, "C*": 11}, "sunlight_absorbed_by_an_opaque_piece_percent": 41, "daylight_through_a_10_nm_film_percent": 35, "width_of_hyperbolic_range_eV": 0.0, "absorption_of_a_small_sphere_in_water_um2_per_um3": {"400 to 700 nm": 24, "700 to 1350 nm": 5.3}, "mean_interband_ε2_from_800_to_2500_nm": 40}, "structure": {"cell": {"a": 4.45, "b": 4.819, "c": 6.698}, "sites": [["Ni", "2a", 0, 0, 0], ["Ni", "2b", 0.5, 0, 0.2053], ["Te", "2a", 0, 0, 0.3773], ["Se", "2b", 0.5, 0, 0.8497]], "relaxed_in": "r²SCAN", "starting_structure": "a calculated one from the Alexandria database"}, "ground_state": {"method": "r²SCAN", "program": "dft", "energy_above_hull_meV_per_atom": 118, "magnetic_order": "none"}, "notes_on_the_results": {"notes": ["The free electrons' plasma energy is 4.02 eV (3.8 along a, 5.2 along b and 2.6 along c). The plasmon is given for light polarised along b, where the crystal conducts best. That polarisation's ε₁ first rises through zero at 3.78 eV, but with an ε₂ of 6.9 that is too damped to count as a plasmon. The lowest zero that is sharp, or has little loss, is the plasmon at 18.99 eV.", "Up to 8 eV, the mean ε₂ of the transitions between bands has a local peak of 9.0 at 4.7 eV. For light polarised along b, the ε₂ of the transitions between bands is already over 1 at 0.3 eV, the lowest energy that is looked at, so no onset is given. A clear window, in which it stays under 1 just above the plasmon, is looked for only where the plasmon lies under 5 eV.", "At 633 nm, by axis, ε is −6.5 + 19i along a, −13 + 11i along b and 2.8 + 12i along c. Depending on the polarisation, it reflects 60% along a, 72% along b and 41% along c, a contrast of 31 points.", "Between 0.5 and 5 eV, a small sphere of it in water absorbs with its most prominent peak at 3.16 eV, where its cross-section for each volume is 40 μm² per μm³ and ε is −2.9 + 7.0i for the polarisation that absorbs most. By 5 eV that cross-section has risen further, to 69. The sphere's plasmon needs ε₁ near −3.5 and a small ε₂.", "From 1.01 eV to 3.77 eV, ε₁ is negative for one polarisation and positive for another, and that is the widest of several such stretches. But to count as hyperbolic it has to be larger in size than ε₂ in both, and no such range is 0.05 eV wide. Within that stretch it comes nearest at 1.44 eV, where ε is −11 + 28i along a, −29 + 17i along b and 5.9 + 13i along c."]}, "run_times": {"this_property": ["r²SCAN single point with independent-particle optics (4 atoms, 810 k-points, 405-point k-mesh for the optics, 68 bands, k·p interpolation between the k-points): 1.9 min on 4 vCPUs (Intel Xeon)."]}}